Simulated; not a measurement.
{"formula": "BaGe2As2", "space_group": "P4_2mc", "property": "point defect", "of": {"defect": "As vacancy"}, "method": {"name": "r²SCAN+rVV10 supercell at one k-point, searched from several starting structures in PBEsol, corrected for its size, and set against HSE06's band edges", "program": "VASP 6.6.1, with our DFT code for the band edges and the permittivity, and pydefect 0.10.1 for the correction", "known_error": "Seven anion vacancies' levels were 0.6 eV from measured ones on average; formation energies were 0.5 eV off for Schottky and Frenkel pairs, nearly all in halides, and a like calculation of neutral oxygen vacancies was 0.8 eV off."}, "notes": ["Charges from +3 to −1 were calculated, in a supercell of 60 atoms whose images lie 11.1 Å apart. There, at one mean-value k-point, away from Γ, VASP relaxed 14 defect structures with PBEsol, and then, with r²SCAN+rVV10, the best at each charge that the defect held. A relaxation stops, often at its first step in the second functional, once it is predicted to gain under 4 meV more in the first or 8 meV in the second, and that gain is counted. One that runs out of steps may have up to 50 meV left. The size correction (after Kumagai and Oba) uses a static permittivity of 17 to 21 by axis."], "caution": "The crystal's structure or ground state is in some doubt; see the notes after the results.", "structure": {"cell": {"a": 7.815, "c": 8.663}, "sites": [["Ba", "2a", 0, 0, 0], ["Ba", "2c", 0, 0.5, 0.023], ["Ge", "4e", 0.1633, 0.5, 0.6076], ["Ge", "4e", 0.3346, 0.5, 0.3673], ["As", "8f", 0.2307, 0.2457, 0.7555]], "relaxed_in": "r²SCAN+rVV10", "starting_structure": "a measured one from the Crystallography Open Database"}, "values": {"host_band_gap_eV": 0.7, "stable_charges": [1, 0, -1], "transition_levels": [{"charges": "+1/0", "above_valence_band_eV": 0.05, "below_conduction_band_eV": 0.65}, {"charges": "0/-1", "above_valence_band_eV": 0.2, "below_conduction_band_eV": 0.5}], "formation_energy_with_fermi_level_at_valence_band_top_eV": {"+1": 1.42, "0": 1.47, "-1": 1.67}, "formation_energy_with_fermi_level_in_mid_gap_eV": 1.32, "growth_for_these_energies": {"favours_the_defect": "most", "chemical_potentials_from_elements_at_0_K_eV": {"As": -0.39}, "in_equilibrium_with": ["elemental Ge", "solid Ba₂GeAs₂ from the Materials Project"]}, "opposite_growth": {"chemical_potentials_from_elements_at_0_K_eV": {"As": -0.08}, "in_equilibrium_with": ["solid BaAs₃ from the Materials Project", "solid GeAs from the Materials Project"], "adds_to_formation_energy_eV": 0.31}, "unpaired_electrons": {"+1": 0, "0": 1, "-1": 0}, "capture_of_a_carrier": {"charge_before": 0, "captures": "electron", "zero_phonon_line_eV": 0.5, "relaxation_energy_eV": 0.17, "mean_phonon_energy_meV": 16, "huang_rhys_factor": 10.8, "classical_barrier_to_nonradiative_capture_eV": 0.16, "emission_peak_if_radiative_eV": 0.33, "emission_width_at_300_K_eV": 0.22}}, "ground_state": {"method": "r²SCAN+rVV10", "program": "our DFT code", "energy_above_hull_meV_per_atom": 0, "magnetic_order": "none"}, "notes_on_the_results": {"notes": ["Aligned by the mean electrostatic potential, HSE06's valence-band top lies 0.15 eV below r²SCAN+rVV10's, and its conduction-band bottom 0.23 eV above r²SCAN+rVV10's, whose gap is 0.32 eV with the supercell's settings. Unless it is said below, a deep level stays put while those edges move, so its depth changes by that edge's shift.", "At a charge of +1, its 2 nearest Ge (at first 2.42 Å away) move about 0.3 Å inwards. At a charge of 0, with one unpaired electron and 41% of the atoms' spin on three Ge, its 2 nearest Ge (at first 2.42 Å away) move about 0.35 Å inwards. At a charge of −1, its 2 nearest Ge (at first 2.42 Å away) move by 0.3 to 0.5 Å inwards.", "At a charge of 0 the defect can capture an electron from the conduction-band bottom, which frees 0.50 eV. The atoms then move, by 3.4 amu^½ Å in mass-weighted distance, and give 0.17 eV to phonons, so the emission peaks at 0.33 eV. Of that relaxation, 0.03 eV is the correction for the cell's size, mostly for the ions' polarisation beyond it. The motion and its forces are only those within the cell. By the forces that set off that motion, the phonons' mean energy is 16 meV, and so the Huang–Rhys factor is 11. That makes the band 0.12 eV wide at half its height in the cold, and 0.22 eV at 300 K. The two states' parabolas cross 0.16 eV up, which is the classical barrier to capture without light. Any error in HSE06's gap passes into these energies. Stiff modes rule the phonons' mean energy, so the Huang–Rhys factor is a lower bound. In our tests in GaN, this method's emission peaks were 0.15 to 0.9 eV too low.", "The level (+1/0) lies inside r²SCAN's own valence band, and would leave the gap if it moved with that edge to HSE06's. The level (+1/0) lies so near the valence-band top that the charge +1 may not be stable. The charge 0 is stable by only 0.08 eV, which is within this method's error, so it may not be stable at all.", "The remaining notes are on the crystal's structure and ground state.", "In r²SCAN+rVV10, a gap as narrow as this crystal's is often half the real one, or less."]}, "run_times": {"this_property": ["Our DFT code, r²SCAN single point, 2 runs (20 atoms): 18 s (3×3×3 k-mesh) and 43 s (5×5×5 k-mesh) on 4 vCPUs (AMD EPYC).", "Our DFT code, r²SCAN single point with band energies, 2 runs (20 atoms, 48 k-points): 18 s (bands at 16 k-points) and 30 s (bands at 46 k-points) on 16 vCPUs (AMD EPYC).", "Our DFT code, r²SCAN single point with band energies (20 atoms, 32 k-points, bands at 4 k-points): 26 s on 4 vCPUs (AMD EPYC).", "Our DFT code, HSE06 single point with band energies (20 atoms, 32 k-points, bands at 1 k-point): 2.2 min on 32 vCPUs (AMD EPYC).", "Our DFT code, r²SCAN DFPT Γ-point phonons, permittivity and Born charges with their ground state (20 atoms, 5×5×5 k-mesh, further k-points of its own for the field's response): 7.5 min on 16 vCPUs (AMD EPYC).", "pydefect, finite-size charge corrections, 15 runs: 2 to 3 s each on 4 vCPUs, summing to 35 s.", "Its runs, timed or not, include those on the perfect crystal, and any on an element, but not those behind its hull of competing phases."]}}